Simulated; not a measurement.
{"fragment": "O3", "formula": "O3", "covered_by": "acac*, 3 in the cell, or 1.6 a nm²", "abbreviations": {"acac": "acetylacetonate, C5H7O2"}, "face": "Ir(211)", "about": "Part of a network of reactions for the thermal atomic layer deposition of Ir on itself. The slab was cut from the crystal at rev-vdW-DF2's lattice (a = 3.859 Å), and is 8.5 Å thick, with its lowest 50% of atoms held. It has (111) terraces three atoms wide, between (100) steps. In rev-vdW-DF2's tests of this slab with Cl, CO and an adatom, a finer k-mesh than the energies' moved an energy of adsorption by up to 0.008 eV (0.4%), a wider cell (where the site was the same) by 0.009 eV (0.5%), and more held layers by 0.02 eV (1.2%), where the percentages are of those energies' mean size.", "method": "Plane-wave PAW DFT in our DFT code. rev-vdW-DF2 made the structures and vibrations, from starts that learned potentials proposed, and r²SCAN+rVV10, optB88-vdW and RPBE are single points on those structures. optB88-vdW is close kin to rev-vdW-DF2, so their agreement shows little. RPBE has no dispersion, so it binds large fragments too weakly, to the slab and to each other. A star marks what is adsorbed. Energies are electronic, with no zero-point energy unless they say so. PET-MAD ran with D3 dispersion. The slab is Ir120, with its lowest 60 atoms held, in a cell of 1.82 nm² by 27.5 Å, with a dipole correction. Its k-mesh is 2×2 shifted for structures and 2×2 shifted for energies, which are extrapolated from a Gaussian smearing of 0.2 eV. Each energy had a search for lower electronic states. rev-vdW-DF2's also tested for a magnet, and the other methods have spin only where it found one. In a bond or a structure the slab's atoms are marked (s) and the layer's (l), and z is from the slab's highest atom under the layer alone. Atoms count as bonded within 1.22 times the sum of their covalent radii plus 0.1 Å, and hollows of different stacking aren't told apart. Wavenumbers are with the slab held still, so by the reduced mass the stretch of a bond to one of its atoms is too low, by up to about half where that atom is much the lighter. The layer is held still too, so the stretch of a heavy atom's bond to one of its light atoms can be several times too low. The layer's copies are spectators, and whatever the equation names is added to them. Every structure has that same count, which stay whole on the slab but are arranged anew, and its energy is taken against the layer alone, as its own search arranged it, which needn't be the lowest way. What is added can squeeze the spectators into the rest of a small cell, which can cost more than on a wide face at this coverage. Only a metal atom that is added, bare or in a complex, may bond to spectators, and not if one of its ligands is their like. Any other bond to one counts as another species, and so as another step. Whether such a layer would form, or last at a process's temperature, isn't tested here.", "the_layer_alone_in_rev-vdW-DF2": {"copies_by_their_bonds": {"C to 1 Ir (×2); O to 1 Ir (×2)": 2, "C to 1 Ir (×3); O to 1 Ir (×2)": 1}}, "known_errors": ["Against 9 binding energies of H, O and small molecules on Ru, Rh and Ir, derived from measurements, the mean absolute error was 0.33 eV (29% of the mean size) in rev-vdW-DF2, 0.49 (43%) in r²SCAN+rVV10, 0.33 (29%) in optB88-vdW and 0.29 (25%) in RPBE. In rev-vdW-DF2, all of them were too strong. RPBE's error is mostly that of NH₃ and two alkanes, which it binds too weakly or not at all. In rev-vdW-DF2, 7 differences between them of over 0.2 eV (0.61 on average) were 25% off, and 100% had the right sign. So rev-vdW-DF2 missed our pass mark (0.2 eV and 25%, with differences under 50% off and 85% right in sign). Trends between faces are barely tested. No measured case had a halogen, a precursor or a large ligand, or was on Mo or a compound.", "That check is of clean faces. Among spectators only two values were checked, water's binding among O on Ru and CO's barrier to burning among O on Rh (with 0.44 of a layer, against the measured 0.5), and the mean absolute error was 0.18 eV (20% of the mean size) in rev-vdW-DF2, 0.33 (37%) in r²SCAN+rVV10, 0.18 (21%) in optB88-vdW and 0.27 (30%) in RPBE. These are too few for a pass.", "A lower arrangement may exist. A fragment that is no step's reactant has seldom had such a start.", "Of 161 random states and tops on covered faces, a search twice as long from another seed found one lower by over 0.1 eV for 29 (18%), by 1.12 eV at most, and only a higher one for 25. It found one for 1 of the 2 that had none.", "In 14 random cases with no spin in the narrower cells, VASP's r²SCAN+rVV10 gave the saddles' heights over their two ends within 0.008 eV of this program's on average (1.0% of their mean size), and 0.04 eV at worst."], "search": "The learned potential PET-MAD relaxed 56 starts, and then 48 changes to the lowest. The starts brought the free molecule down onto the layer or into a hole in it, or took its poses from the clean face, so a lower form may lie behind a barrier. Some were set aside, as it broke up (39 starts). Another learned potential relaxed the lowest again. DFT relaxed 6 of the proposed structures.", "reaction": "O3(g) → O3*", "its_energy_eV": {"covered": {"rev-vdW-DF2": -0.79, "r²SCAN+rVV10": -0.81, "optB88-vdW": -0.92, "RPBE": -0.67, "range": "0.25 eV, 31% of their mean size (0.13 eV without RPBE)", "signs": "agree"}}, "entrance": "PET-MAD pressed the molecule through the layer onto the slab and lifted it off in several ways, and DFT relaxed only the highest point of the lowest one or two, with the height of its centre held and springs that keep its bonds from stretching far, which can raise it. A point whose layer then moved by over 0.8 Å is passed over, so the easiest way in may be lower. It lay 6.2 Å from the slab, and at -0.56 eV against the free molecule in rev-vdW-DF2. So no clear barrier over the gas was seen, but the potential may hide one further in. The layer moved by up to 0.6 Å in that relaxation, so a point further in may lie higher.", "in_rev-vdW-DF2": {"bonded": "it lies clear of the slab", "bonded_on_the_clean_face": "O to 1 Ir (×2)", "bonds_to_the_slab_Å": "none, and the nearest contact is 4.36 Å", "own_bonds_Å": {"O1–O2": 1.33, "O2–O3": 1.31}, "bader_charge_e": -0.49, "bader_charges_e": {"O1": -0.33, "O2": 0.12, "O3": -0.28}, "work_function_eV": {"the_layer_alone": 4.23, "with_it": 4.83}, "moment_of_the_cell_μB": 0.54, "wavenumbers_cm-1": "37 44 52 75 82 109 638 899 1033", "to_the_nearest_spectators_Å": ["O1–H(l) 2.26", "O1–H(l) 2.46", "O1–H(l) 2.77"], "structure_Å": "O1 0.00 0.00 3.95; O2 0.44 0.51 5.10; O3 1.45 1.35 5.00; H(l) -0.39 -2.23 3.94; H(l) -0.10 2.15 2.76; H(l) -2.57 -0.82 3.33"}, "notes": ["Some of the clean face's values are from a cell of another width.", "O3* is bound differently on the clean face (O to 1 Ir (×2)), so the two faces' values are of unlike states."], "doubts": ["Some of these results are doubtful; see the notes after them."], "notes_on_the_results": {"doubts": ["O3* has no bond to the surface, but a Bader charge of -0.49 e in rev-vdW-DF2. The energy of such a transfer of charge depends on the cell's area, and these functionals tend to overstate it.", "In rev-vdW-DF2 4 of 6 starts of O3* didn't stay as they were. The lowest of those became O2* + O*, 3.32 eV below the given state, which may be short-lived.", "On PET-MAD 39 of 56 starts of O3* broke up, so it may split where it reaches the slab, as most of those starts put it in a ready hole in the layer. Its state is only the lowest that stayed whole.", "O3* on the clean face has an imaginary mode, of 275i cm⁻¹, so a lower structure may lie near.", "In rev-vdW-DF2 4 of 5 starts of O3* on the clean face didn't stay as they were. The lowest of those became O2* + O*, 1.35 eV below the given state, which may be short-lived.", "On PET-MAD 105 of 112 starts of O3* on the clean face broke up, so it may split as it lands. Its state is only the lowest that stayed whole."]}, "run_times": ["a search for a fragment's layers with the learned potential PET-MAD (260 atoms): 10,130 s on 16 vCPUs (AMD EPYC).", "anneals by molecular dynamics, and relaxations with a learned potential, and not DFT (162 atoms): 131 s on one shared H100.", "relaxations with a learned potential, and not DFT, 2 runs (162 to 165 atoms): 2 s each on one shared H100.", "rev-vdW-DF2 relaxation of a slab in our DFT code, 12 runs (162 to 165 atoms): 532 to 3,785 s each on 16 vCPUs (AMD EPYC, Intel Xeon).", "rev-vdW-DF2 single point on a slab in our DFT code, with a search for lower electronic states, 7 runs (162 to 165 atoms): 119 to 3,647 s each on 16 vCPUs (AMD EPYC, Intel Xeon).", "a search for a fragment's poses with the learned potential PET-MAD (123 atoms): 1,400 s on 16 vCPUs (Intel Xeon).", "a search for a fragment's poses among spectators with the learned potential PET-MAD (165 atoms): 3,586 s on 16 vCPUs (Intel Xeon).", "r²SCAN+rVV10 single point on a slab in our DFT code, with a search for lower electronic states, 4 runs (162 to 165 atoms): 373 to 978 s each on 16 vCPUs (AMD EPYC).", "optB88-vdW single point on a slab in our DFT code, with a search for lower electronic states, 4 runs (162 to 165 atoms): 160 to 1,336 s each on 16 vCPUs (AMD EPYC, Intel Xeon).", "RPBE single point on a slab in our DFT code, with a search for lower electronic states, 4 runs (162 to 165 atoms): 88 to 570 s each on 16 vCPUs (AMD EPYC, Intel Xeon).", "rev-vdW-DF2 relaxation with a molecule's height held in our DFT code, with the learned potential PET-MAD choosing the steps, 2 runs (165 atoms): 1,512 to 2,788 s each on 16 vCPUs (Intel Xeon).", "rev-vdW-DF2 force constants of an adsorbate by finite differences in our DFT code (165 atoms): 2,511 s on 16 vCPUs (Intel Xeon)."]}